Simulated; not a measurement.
{"formula": "C18H32Cl2N2O4", "space_group": "P-1", "property": "relaxed structure and formation energy", "method": {"name": "r²SCAN+rVV10", "program": "dft", "known_error": "On molecular and organic crystals with hydrogen in our tests, none with a Hubbard U, it put 14 formation energies 0.1 eV per atom below their measured enthalpies, and made volumes 5% too small, on average. Its competing phases and elements may have used any of our builds. Put on one zero, their energies agreed within 0.13 meV per atom in nine of ten, but about one magnetic run in fifty ended in another state."}, "notes": ["The hull is built from a list of measured and predicted phases of these elements, in the same method. Most of those were relaxed by a learned potential and then loosely by DFT, which in a few left the potential's cell as it was.", "The formation energy leaves out zero-point energy, which matters with so much hydrogen, and in our tests those of compounds rich in N–H bonds lay 0.06 to 0.19 eV per atom below their measured enthalpies.", "The cohesive energy is relative to free atoms, and not to free molecules.", "An organic compound can lie far above the hull and still keep, since its bonds change only over high barriers.", "The groups are judged by their atoms' distances, and leave out bonds to metals.", "A label such as C1 counts that element's sites, in the structure's order.", "The formation energy is relative to graphite, H₂ molecules, O₂ molecules, N₂ molecules and Cl₂ molecules.", "Our list of phases has no other structure of this formula, so none was compared."], "caution": "Some of these results are doubtful; see the notes after them.", "structure": {"cell": {"a": 7.435, "b": 8.564, "c": 9.1, "alpha": 64.23, "beta": 70.62, "gamma": 81.43}, "sites": [["C", "2i", 0.0435, 0.1752, 0.3672], ["C", "2i", 0.0509, 0.2673, 0.9064], ["C", "2i", 0.1325, 0.865, 0.4722], ["C", "2i", 0.1442, 0.7598, 0.0969], ["C", "2i", 0.1604, 0.0375, 0.3478], ["C", "2i", 0.1894, 0.3489, 0.591], ["C", "2i", 0.3014, 0.1837, 0.6017], ["C", "2i", 0.3433, 0.5321, 0.8441], ["C", "2i", 0.3582, 0.4247, 0.7452], ["H", "2i", 0.0395, 0.3191, 0.9995], ["H", "2i", 0.0459, 0.3423, 0.5872], ["H", "2i", 0.1329, 0.1468, 0.9401], ["H", "2i", 0.0942, 0.5138, 0.7119], ["H", "2i", 0.139, 0.8326, 0.1711], ["H", "2i", 0.2156, 0.636, 0.1486], ["H", "2i", 0.2242, 0.0688, 0.7062], ["H", "2i", 0.2324, 0.8323, 0.9663], ["H", "2i", 0.2581, 0.4608, 0.4771], ["H", "2i", 0.2658, 0.4658, 0.9794], ["H", "2i", 0.2757, 0.657, 0.788], ["H", "2i", 0.3257, 0.1698, 0.483], ["H", "2i", 0.4248, 0.2987, 0.7985], ["H", "2i", 0.4406, 0.1859, 0.6163], ["H", "2i", 0.4418, 0.4935, 0.613], ["H", "2i", 0.487, 0.5579, 0.8351], ["O", "2i", 0.0715, 0.3313, 0.2652], ["O", "2i", 0.2379, 0.7406, 0.4635], ["N", "2i", 0.1683, 0.3944, 0.7378], ["Cl", "2i", 0.3645, 0.0837, 0.1715]], "relaxed_in": "r²SCAN+rVV10", "before_relaxation": {"source": "a measured one from the Crystallography Open Database", "space_group": "P-1", "cell": {"a": 7.735, "b": 8.515, "c": 9.391, "alpha": 64.39, "beta": 68.43, "gamma": 79.06}, "sites": [["C", "2i", 0.0365, 0.1715, 0.3654], ["C", "2i", 0.0449, 0.2676, 0.9005], ["C", "2i", 0.133, 0.8604, 0.4755], ["C", "2i", 0.1468, 0.7404, 0.1046], ["C", "2i", 0.156, 0.0303, 0.3502], ["C", "2i", 0.1949, 0.3351, 0.5949], ["C", "2i", 0.296, 0.1614, 0.6098], ["C", "2i", 0.3441, 0.5091, 0.8401], ["C", "2i", 0.3554, 0.3964, 0.7497], ["H", "2i", 0.0321, 0.3103, 0.9868], ["H", "2i", 0.0708, 0.3319, 0.5884], ["H", "2i", 0.1024, 0.1485, 0.9333], ["H", "2i", 0.118, 0.487, 0.709], ["H", "2i", 0.1375, 0.8012, 0.1753], ["H", "2i", 0.1982, 0.6218, 0.1506], ["H", "2i", 0.2191, 0.0679, 0.7051], ["H", "2i", 0.2288, 0.8034, 0.9914], ["H", "2i", 0.2649, 0.4268, 0.4895], ["H", "2i", 0.2662, 0.4542, 0.9567], ["H", "2i", 0.2894, 0.6239, 0.7868], ["H", "2i", 0.32, 0.1442, 0.5075], ["H", "2i", 0.4018, 0.278, 0.8091], ["H", "2i", 0.4143, 0.1595, 0.6265], ["H", "2i", 0.4459, 0.4451, 0.636], ["H", "2i", 0.4693, 0.5226, 0.8355], ["O", "2i", 0.0574, 0.3253, 0.26], ["O", "2i", 0.2392, 0.7331, 0.4683], ["N", "2i", 0.1705, 0.3836, 0.7371], ["Cl", "2i", 0.3513, 0.0673, 0.1733]]}}, "values": {"formation_energy_eV_per_atom": -0.276, "energy_above_hull_meV_per_atom": 180, "cohesive_energy_eV_per_atom": 4.36, "band_gap_eV": 1.83, "gap_is_direct": true, "least_direct_gap_eV": 1.83, "density_g_per_cm3": 1.39, "volume_Å3_per_atom": 8.49, "magnetic_order": "none", "covalent_groups_of_non_metals_per_formula_unit": {"C6Cl2O4": 1, "C6H16N": 2}, "dimensions_of_bonding": 0, "is_polar": false, "nearest_neighbours_Å": {"H–N": 1.05, "C–H": 1.09, "C–O": 1.24, "C–C": 1.4, "C–Cl": 1.74}, "neighbours": {"C1 and C3": "1 O at 1.24 to 1.25 Å and 2 C at 1.40 to 1.55 Å", "C2, C6 and C9": "2 H at 1.09 Å (107 to 109° apart), 1 N at 1.50 Å and 1 C at 1.51 Å (N–C–C 112 to 114°)", "C4, C7 and C8": "3 H at 1.09 Å and 1 C at 1.51 Å", "C5": "2 C at 1.40 and 1.41 Å (123° apart) and 1 Cl at 1.74 Å", "H1, H2, H3, H5, H6, H7, H8, H9, H10, H11, H12, H13, H14, H15 and H16": "1 C at 1.09 Å", "H4": "1 N at 1.05 Å, facing 1 O at 1.70 Å (N–H···O 161°)", "O1 and O2": "1 C at 1.24 to 1.25 Å", "N": "1 H at 1.05 Å and 3 C at 1.50 Å", "Cl": "1 C at 1.74 Å"}, "lowest_mixture_of_other_formulas": [{"formula": "CH4", "space_group": "I-43m", "share_of_atoms": 0.345, "formation_energy_eV_per_atom": -0.258, "structure_is_from": "the Materials Project"}, {"formula": "C", "share_of_atoms": 0.241}, {"formula": "H2O", "space_group": "R-3", "share_of_atoms": 0.207, "formation_energy_eV_per_atom": -1.067, "structure_is_from": "the Materials Project"}, {"formula": "NH4Cl", "space_group": "P-43m", "share_of_atoms": 0.207, "formation_energy_eV_per_atom": -0.706, "structure_is_from": "the Materials Project"}], "energy_above_that_mixture_meV_per_atom": 180}, "measured": ["Measured at 180 K: a = 7.735 Å, b = 8.515 Å, c = 9.391 Å, α = 64.39°, β = 68.43° and γ = 79.06° (Gotoh et al., Acta Crystallographica E, 2013; COD 2238524). The relaxed volume is 5.0% smaller. In the measured cell, the relaxed fractional coordinates put every atom but H within 0.23 Å of its measured place, and every H within 0.38 Å. A measured place of H is often rough, above all where it was found with X-rays, which hardly see H and put it too near the atom that it is bonded to."], "notes_on_the_results": {"notes": ["DFT reaches this structure both by itself and after a learned potential has taken the relaxation's first steps. No distortion of lower symmetry was looked for, except any that an order of spins or orbitals brings, so the crystal may be unstable against one.", "Its volume ends 5% smaller than in the measured structure from which it began. The calculation leaves out thermal and zero-point expansion.", "The strongest bonds, judged by their lengths, form separate C₆H₁₆N and C₆O₄Cl₂ groups, and the shortest contact between those is H–O at 1.70 Å. Between atoms other than H it is O–N at 2.72 Å.", "No moments survive from a start with parallel spins.", "The band gap is direct, at the zone-boundary point k = (0, 0.5, 0.5). Here k is in the reciprocal axes of the conventional cell.", "In our tests on crystals of molecules, so narrow a gap in r²SCAN+rVV10 was typically 25 to 40% narrower than HSE06's, which may itself be too narrow."]}, "run_times": {"relaxation_and_ground_state": ["The learned potential PET-MAD, first guess at the structure, which DFT may not use (58 atoms): 56 s on 4 vCPUs (AMD EPYC).", "r²SCAN+rVV10 single point, 2 runs (58 atoms, spin-polarised): 11 s (18 k-points) and 12 s (3×3×3 k-mesh) on 16 vCPUs (AMD EPYC).", "r²SCAN+rVV10 relaxation, 4 runs (58 atoms): from 14 s (3×3×3 k-mesh, 2 steps) to 28 s (18 k-points, 13 steps) on 16 vCPUs (AMD EPYC), summing to 79 s.", "r²SCAN+rVV10 single point with band energies, 2 runs (58 atoms, 3×3×3 k-mesh): 16 s (bands at 46 k-points) and 23 s (bands at 106 k-points) on 16 vCPUs (AMD EPYC).", "Together these used 41 vCPU-minutes."]}}